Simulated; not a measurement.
{"subject": "a clean grain boundary", "material": "Ga2O3 (β phase)", "boundary": "(201) twin boundary", "method": "Plane-wave PAW DFT in our DFT code, at 0 K, without vibrations or spin–orbit coupling. The cell is a periodic bicrystal of 80 atoms, with two equivalent boundaries about 15 Å apart. r²SCAN relaxed its atoms (to 0.01 eV/Å, from a shaken start in place of the program's test for saddles) and its third vector, with the other two held at r²SCAN's bulk lattice. The boundary's energy is the bicrystal's excess over the perfect crystal, on the same k-points in the plane. The work of separation is the energy to part one boundary into two faces in the same repeat, so it has no plastic work and no larger reconstruction. The faces are as the cut leaves them, and may keep part of the boundary. r²SCAN relaxed the faces on a coarser mesh, and their energy is on the bicrystal's. The values in HSE06 and PBEsol are single points on r²SCAN's structures, scaled evenly to each method's own bulk volume. The bicrystal's mesh has 16 k-points (9 in HSE06), a Gaussian smearing of 0.01 eV is extrapolated to none, and the smooth cutoff's middle is 540 eV in r²SCAN, 510 eV in HSE06 and 510 eV in PBEsol. The search for lower electronic states was on for these energies.", "search": "Potentials only proposed the structures. 1,590 trials, many with annealing, varied the grains' slide and the boundary's number of atoms, in repeats of up to 2 coincidence cells, at the crystal's own composition. Most ran on the learned potential NEP89, and the learned potential PET-MAD ranked the best. The first two searches, which were independent, ended on the same energy. r²SCAN relaxed 4 candidates, and this is the lowest that ended soundly, or the simplest within 0.003 J/m² plus 0.7% of it. The cut is the weakest that the potential found among 17 flat and wavy ones.", "lab_check": "Too few measurements could be compared to pass or fail our energies of oxides' boundaries. The mean error of r²SCAN was 0.83 J/m² for 2 loosely measured polycrystals, MgO and Al₂O₃ (45% of their size). Two or three ordered boundaries stood for each.", "our_tests": "These are of samples from all our crystals. Of 62 boundaries searched again, about three times as long and from other seeds, 4 fell by 3 to 5% in energy and no other by over 1%. In 30, grains 1.7 times as thick changed the energy by 1.3% on average (at most 6.5%), and the excess volume by 0.03 Å (10% of its mean). Relaxing 13 again, with no symmetry and the program's own tolerances and test for saddles, left 12 within 0.5%, while one grain of the other transformed. On six, VASP's r²SCAN was within 3% of our DFT code's in the work of separation, and in the energy within 4%, or 0.003 J/m² for a twin of 0.02.", "doubts": ["Its work of separation is an upper bound, as a larger repeat or a further search may find a weaker cut.", "Some of these results are doubtful; see the notes after them."], "geometry": {"relation": "The upper grain is the lower one turned by 180° about the boundary's normal.", "disorientation_deg": 180, "lower_grain's_directions": {"x": "[010]", "y": "[-102]"}, "r²SCAN_lattice_constants_A": [12.257, 3.04, 5.809], "r²SCAN_beta_deg": 103.8, "space_group": "C2/m", "in_series": ["twins by 180° about the boundary's normal"]}, "boundary_energy_J_m2": {"r²SCAN": 1.053, "HSE06": 0.961, "PBEsol": 1.013}, "work_of_separation_J_m2": {"r²SCAN": 1.98, "HSE06": 1.79, "PBEsol": 1.67}, "agreement": "The methods agree on the sign of the boundary's energy, and span 9% of r²SCAN's value. The methods agree on the sign of the work of separation, and span 16% of r²SCAN's value.", "r²SCAN_plain_faces": {"about": "r²SCAN relaxed the perfect crystal's slab, 14 Å thick or more and in its smallest repeat, at the flat cut on this plane that the potential found weakest. Where the grains' planes differ, it's the mean of their two slabs. Those faces may be polar, and then lie far above the reconstructed ones that a real crystal would have. The work to those faces is the work of that cleaving less the boundary's energy. ", "work_of_cleaving_the_perfect_crystal_J_m2": 3.21, "work_of_separation_to_those_faces_J_m2": 2.16}, "r²SCAN_form": {"about": "A bond joins unlike atoms within 2.6 Å, so any between like atoms go uncounted. An atom is disturbed if its nearest shells, of twelve or more atoms, lie, as a root mean square, over a tenth of the shortest bond from their places in either grain. A hole's radius is the distance from its middle to the nearest nucleus. Counts are for one boundary.", "excess_volume_A3_per_A2": 0.26, "repeat_in_coincidence_cells": 1, "repeat's_area_A2": 28.6, "the_boundary's_plane_is": "a glide plane", "disturbed_atoms_per_nm2": 84.0, "net_bonds_missing_per_nm2": 14.0, "bonds_cut_in_separation_per_nm2": 14.0, "shortest_distances_A": {"bicrystal": {"Ga–Ga": 2.98, "Ga–O": 1.81, "O–O": 2.47}, "bulk": {"Ga–Ga": 3.04, "Ga–O": 1.83, "O–O": 2.62}}, "roomiest_hole's_radius_A": {"bicrystal": 2.05, "bulk": 1.92}}, "r²SCAN_sites": {"about": "The 12 most disturbed of the boundary's unlike sites, and then the bulk's. The bulk's charges and moments are each element's mean.", "columns": ["element", "height_over_the_boundary_A", "in_each_repeat", "bonds", "shortest_bond_A", "mean_bond_A", "voronoi_volume_A3", "bader_charge_e"], "rows": [["O", 1.89, 2, 3, 1.81, 1.85, 10.9, -1.31], ["Ga", 0.43, 2, 5, 1.86, 1.92, 8.9, 2.01], ["O", 1.97, 2, 3, 1.84, 1.96, 12.4, -1.33], ["O", 0.82, 2, 3, 1.84, 1.87, 12.3, -1.32], ["Ga", 3.36, 2, 5, 1.86, 1.92, 8.4, 2.03], ["Ga", 2.03, 2, 4, 1.83, 1.84, 10.0, 1.96], ["O", 0.44, 2, 3, 1.84, 1.88, 11.7, -1.34], ["Ga", 1.77, 2, 4, 1.81, 1.84, 9.7, 1.97], ["O", 4.17, 2, 3, 1.82, 1.87, 12.2, -1.33], ["O", 4.66, 2, 3, 1.84, 1.88, 11.6, -1.32], ["O", 2.88, 2, 3, 1.83, 1.87, 11.5, -1.33], ["Ga", 5.82, 2, 4, 1.82, 1.84, 9.9, 1.96], ["Ga", "bulk", null, 4, 1.83, 1.84, 9.9, 1.99], ["Ga", "bulk", null, 6, 1.94, 2.0, 8.1, 1.99], ["O", "bulk", null, 3, 1.83, 1.91, 12.2, -1.33], ["O", "bulk", null, 4, 1.87, 2.01, 10.8, -1.33], ["O", "bulk", null, 3, 1.84, 1.87, 11.5, -1.33]]}, "band_edges_eV": {"about": "The bicrystal's levels are of its sampled k-points alone, which can miss their extremes by tenths of an eV, and a level within about 0.05 eV of an edge can't be told from it. The grains' edges are the perfect crystal's, aligned by the potentials at the atoms in their middles, and where the grains differ, the edge nearer to midgap is taken, and their offset alone narrows the cell's gap. A level beyond its edge, or a gap wider than the crystal's, comes from that sampling or the thin grains, and means only that no level was found in the gap there.", "r²SCAN": {"gap": 2.73, "the_perfect_crystal's_gap": 3.03, "highest_filled_level_over_the_valence_edge": 0.28, "lowest_empty_level_over_the_conduction_edge": -0.01}, "HSE06": {"gap": 3.89, "the_perfect_crystal's_gap": 4.19, "highest_filled_level_over_the_valence_edge": 0.29, "lowest_empty_level_over_the_conduction_edge": -0.01}, "PBEsol": {"gap": 1.98, "the_perfect_crystal's_gap": 2.23, "highest_filled_level_over_the_valence_edge": 0.26, "lowest_empty_level_over_the_conduction_edge": 0.01}}, "r²SCAN_other_forms": [{"repeat_in_coincidence_cells": 1, "boundary_energy_J_m2": 1.067, "excess_volume_A3_per_A2": -0.03}, {"repeat_in_coincidence_cells": 1, "boundary_energy_J_m2": 1.124, "excess_volume_A3_per_A2": 0.0}], "r²SCAN_structure": {"about": "The relaxed bicrystal, in Cartesian Å. One boundary lies at z = 14.98, and the other at about 0.", "cell": [[3.04, 0.0, 0.0], [-1.52, 9.396, 0.0], [0.0, 0.0, 29.952]], "atoms": ["Ga -0.12 2.84 0.43", "O -0.93 8.29 0.44", "O 0.55 6.08 0.82", "Ga 2.06 5.64 1.77", "O 2.35 3.85 1.89", "O 0.43 1.65 1.97", "Ga -1.00 9.21 2.03", "O 0.53 8.62 2.88", "Ga 2.47 2.72 3.36", "O -0.94 6.34 3.47", "O 0.93 3.52 4.17", "Ga 0.59 7.24 4.25", "O 2.37 1.27 4.66", "O -0.81 8.22 5.32", "Ga 0.85 0.68 5.51", "Ga 0.86 4.28 5.82", "O 0.70 6.13 5.93", "O 2.38 3.65 6.64", "Ga -0.84 7.13 6.98", "O 0.84 1.34 7.22", "O 0.68 8.06 7.75", "Ga 2.36 2.27 8.00", "O -0.86 5.75 8.34", "O 0.82 3.26 9.04", "Ga 0.66 5.12 9.15", "Ga 0.67 8.72 9.46", "O 2.33 1.18 9.65", "O -0.85 8.13 10.32", "Ga 0.93 2.15 10.73", "O 0.59 5.88 10.81", "O 2.46 3.05 11.51", "Ga -0.95 6.68 11.61", "O 0.99 0.78 12.10", "Ga 2.52 0.19 12.95", "O 1.09 7.75 13.01", "O -0.83 5.54 13.08", "Ga -0.54 3.76 13.21", "O 0.97 3.32 14.16", "O 2.45 1.11 14.54", "Ga 1.64 6.56 14.55", "Ga 0.88 1.86 15.40", "O 0.17 5.81 15.42", "O 1.73 8.02 15.79", "Ga 0.22 8.46 16.74", "O 1.45 0.85 16.87", "O 0.33 3.05 16.94", "Ga 0.24 4.89 17.01", "O 1.75 5.48 17.85", "Ga 1.33 1.98 18.34", "O 0.18 7.75 18.45", "O -0.17 1.18 19.15", "Ga 1.69 6.85 19.22", "O 1.43 3.43 19.63", "O 0.05 5.88 20.30", "Ga -0.09 4.02 20.49", "Ga 2.94 0.42 20.80", "O 1.58 7.96 20.91", "O 1.42 1.05 21.61", "Ga 0.08 6.96 21.96", "O -0.08 3.36 22.20", "O 1.60 6.04 22.73", "Ga 1.44 2.43 22.97", "O 0.10 8.35 23.31", "O -0.06 1.44 24.02", "Ga -1.42 8.98 24.13", "Ga 1.61 5.37 24.44", "O 1.47 3.52 24.63", "O 0.09 5.97 25.29", "Ga -0.17 2.55 25.71", "O 1.69 8.21 25.78", "O 1.34 1.65 26.48", "Ga 0.19 7.41 26.59", "O -0.23 3.92 27.07", "Ga 1.28 4.51 27.92", "O 1.19 6.35 27.98", "O 0.07 8.55 28.06", "Ga 1.30 0.94 28.18", "O -0.21 1.38 29.14", "O 1.35 3.59 29.51", "Ga 0.64 7.54 29.53"]}, "notes_on_the_results": {"doubts": ["The grains are distorted even in their middles (an atom's neighbours lie up to 0.13 Å from their places), so the two boundaries interact. ", "Its other forms may differ from it only in their grains' thickness."]}, "run_times": ["search for the boundary's low forms, on the learned potential NEP89 (in LAMMPS) and the learned potential PET-MAD, 2 runs: 997 to 1,046 s each on 16 vCPUs (AMD EPYC, Intel Xeon).", "r²SCAN relaxation of the bulk, in our DFT code (10 atoms): 30 s on 16 vCPUs (AMD EPYC).", "r²SCAN relaxation of one form of the boundary, with single points of it and of the perfect crystal, in our DFT code, 4 runs (80 to 90 atoms): 109 to 158 s each on 16 vCPUs (AMD EPYC, Intel Xeon).", "r²SCAN single points of the bicrystal and the perfect crystal, in our DFT code (80 atoms): 16 s on one H100.", "search for the weakest cut, on the learned potential PET-MAD (80 atoms): 202 s on 16 vCPUs (AMD EPYC).", "r²SCAN relaxation and single point of the cleaved cell, in our DFT code, 2 runs (40 to 80 atoms): 76 to 91 s each on 16 vCPUs (AMD EPYC, Intel Xeon).", "HSE06 relaxation of the bulk, in our DFT code (10 atoms): 154 s on 16 vCPUs (AMD EPYC).", "HSE06 single points of the bicrystal and the perfect crystal, in our DFT code (80 atoms): 41 s on one H100.", "HSE06 single point of the cleaved cell, in our DFT code (80 atoms): 47 s on one H100.", "PBEsol relaxation of the bulk, in our DFT code (10 atoms): 39 s on 16 vCPUs (AMD EPYC).", "PBEsol single points of the bicrystal and the perfect crystal, in our DFT code (80 atoms): 115 s on 16 vCPUs (Intel Xeon).", "PBEsol single point of the cleaved cell, in our DFT code (80 atoms): 69 s on 16 vCPUs (AMD EPYC).", "r²SCAN single points of the bicrystal and the perfect crystal, in our DFT code, 2 runs (80 to 90 atoms): 126 to 142 s each on 16 vCPUs (Intel Xeon).", "search for the perfect crystal's weakest flat cut, on the learned potential PET-MAD (40 atoms): 102 s on 8 vCPUs (AMD EPYC)."]}